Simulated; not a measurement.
{"formula": "YMnRuP2", "space_group": "I-4m2", "property": "magnetic ordering temperature, exchange couplings and magnons", "method": {"name": "r²SCAN linear response, with a classical Monte Carlo", "program": "The DFT code and UppASD 6.0.2"}, "notes": ["These values belong to the calculated collinear order, which may well not be the real one, and another order would have others.", "The spins are turned slightly, with all the electrons free to relax, and the energy is mapped on E = −Σ J e·e over pairs of unit vectors, so a positive J favours parallel spins.", "The model leaves out anisotropy, which can hold a collinear order against a small gain.", "The Curie–Weiss temperature is much rougher than an ordering temperature, and can have the wrong sign where couplings compete.", "A coupling's neighbours are the number of such pairs that an atom of its first site has, on average.", "The remaining notes are on the crystal's structure and ground state.", "r²SCAN can give a metal moments that are too large, or that the real one lacks, and can choose the wrong order."], "caution": "Some of these results are doubtful; see the notes after them.", "structure": {"cell": {"a": 3.915, "c": 10.042}, "sites": [["Y", "2a", 0, 0, 0], ["Mn", "2c", 0, 0.5, 0.25], ["Ru", "2d", 0, 0.5, 0.75], ["P", "4e", 0, 0, 0.3838]], "relaxed_in": "r²SCAN", "starting_structure": "a calculated one from the Alexandria database"}, "values": {"neel_temperature_K": null, "mean_field_temperature_K": null, "curie_weiss_temperature_K": -615, "model_keeps_the_order": false, "magnon_bandwidth_meV": null, "mean_spins_with_what_they_induce_μB": {"Mn": 3.48}, "chief_couplings": [{"pair": "Mn–Mn", "distance_Å": 3.92, "neighbours": 2, "spins": "opposed", "J_meV": -16.3}, {"pair": "Mn–Mn", "distance_Å": 3.92, "neighbours": 2, "spins": "parallel", "J_meV": -2.6}, {"pair": "Mn–Mn", "distance_Å": 5.54, "neighbours": 4, "spins": "opposed", "J_meV": -18.6}, {"pair": "Mn–Mn", "distance_Å": 5.73, "neighbours": 4, "spins": "parallel", "J_meV": -5.5}, {"pair": "Mn–Mn", "distance_Å": 5.73, "neighbours": 4, "spins": "opposed", "J_meV": -3.9}, {"pair": "Mn–Mn", "distance_Å": 7.83, "neighbours": 2, "spins": "parallel", "J_meV": -2.2}, {"pair": "Mn–Mn", "distance_Å": 7.83, "neighbours": 2, "spins": "parallel", "J_meV": 1.0}, {"pair": "Mn–Mn", "distance_Å": 7.97, "neighbours": 8, "spins": "opposed", "J_meV": -1.5}, {"pair": "Mn–Mn", "distance_Å": 7.97, "neighbours": 8, "spins": "parallel", "J_meV": -0.5}, {"pair": "Mn–Mn", "distance_Å": 8.76, "neighbours": 4, "spins": "opposed", "J_meV": -0.8}, {"pair": "Mn–Mn", "distance_Å": 8.76, "neighbours": 4, "spins": "parallel", "J_meV": 0.8}]}, "ground_state": {"method": "r²SCAN", "program": "dft", "energy_above_hull_meV_per_atom": 146, "magnetic_order": "antiferromagnetic"}, "notes_on_the_results": {"notes": ["In this calculation it is a metal.", "All of one atom's couplings add up to: Mn +108 meV. In such a sum each counts as positive where it favours this order. The model fades them out between 12 and 24 Å, and each sum is of the faded ones, though the chief couplings are given whole. Pairs that the crystal's symmetry relates have different couplings in this order, which no Heisenberg model on a rigid lattice would give. One cause may be that the order strains the cell, so that the pairs' lengths differ from those listed by up to 0.02 Å. The couplings are therefore averaged, and then add up to: Mn +64.7 meV. In the model, parallel spins lie 112 meV per spin above this order, with the structure held.", "Cooled in UppASD, the model ends in a spiral or canted state, 6.6 meV per spin below this order. That gain is 16.9% of the cooled state's energy. In that state the Mn–Mn pairs at 5.73 Å that are parallel in this order have a mean cosine of 0.00, and the Mn–Mn pairs at 5.73 Å that are opposed in this order have a mean cosine of −0.14. That is for the averaged couplings. With those that were calculated, a small turn lowers this order's energy.", "In a classical Monte Carlo (UppASD) the cooled state orders at 186 K, against 299 K in mean field. Since that state isn't the collinear order that was calculated, neither of its temperatures is given as a value. Couplings from small turns may not hold so far from the calculated order, so they suggest only that turning some spins would lower it.", "The response is on a k-mesh of 750 points, with a smearing of 0.1 eV.", "A metal's distant couplings converge slowly. In our test on 142 metals of up to 16 atoms, by the force theorem, a k-mesh 1.5 times as fine, with the couplings faded out by 36 Å, changed the mean-field temperature by a median 1%. It changed those stiffnesses and magnon speeds that we would give as values by a median 3%, and one in ten by over 14%, and it reversed the order's stability against small turns in 9 of the metals.", "The remaining notes are on the crystal's structure and ground state.", "In its magnetic order, a distortion strains the crystal by up to 0.3% and shifts atoms by up to 0.04 Å, which is averaged out in the structure that is given."]}, "run_times": {"this_property": ["r²SCAN single point (10 atoms, 120 k-points, spin-polarised, light settings): 14 s on 4 vCPUs (AMD EPYC).", "r²SCAN single point with exchange couplings (10 atoms, 750 k-points, spin-polarised): 6.3 min on 16 vCPUs (Intel Xeon).", "UppASD, classical Heisenberg Monte Carlo temperature scan with the model's ground state (2 spins and 764 couplings per cell, supercells of some thousands of spins): 23 min on 2 vCPUs (AMD EPYC).", "Together these used 2.5 vCPU-hours."]}}